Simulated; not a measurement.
{"conductor": "Ir (fcc)", "space_group": "Fm-3m (225)", "shape": "a free-standing (111) film", "atoms_in_the_bare_cut's_repeat": "Ir5", "cover_on_the_upper_face": "F", "nominal_thickness_nm_at_r²SCAN's_lattice": 1.11, "series": ["The (111) films of Ir (fcc), with F on the upper face", "Covers on the 1.11 nm (111) film of Ir (fcc)"], "about": "The ballistic conductance counts the channels that are open along the current, with the atoms at rest. It's the most that this perfect periodic structure could pass, with ideal contacts, and isn't a resistivity: a real line conducts far less once it's longer than a mean free path, and roughness can scatter its surface's states most.", "method": "Plane-wave PAW DFT in VASP, in r²SCAN, PBEsol, RPBE and PBEsol+SOC, at 450 eV, with the datasets F and Ir, about 13 Å of vacuum and no dipole correction. The structure is r²SCAN's, and in PBEsol and RPBE it's scaled evenly to that method's own bulk volume, without being relaxed again. PBEsol+SOC adds spin–orbit coupling to PBEsol's converged potential, without further self-consistency. The self-consistent run, which gives the work function, has a Gaussian smearing of 0.06 eV, and k-points that span 60 Å or more. In its fixed potential we took the bands and their slopes at 1514 k-points in r²SCAN, on a mesh that is 3 times as fine near the Fermi level. Our own script then continued each level linearly across its cell of that mesh, found the chemical potential at 300 K, and averaged the number of open channels over the electrons' energies. The bulk's values are calculated likewise, along the same direction. The nominal thickness is that of a layer that holds the conductor's atoms at the bulk's mean volume for an atom. The adsorption energy is over the bare film and half of a molecule of F2, at 0 K and with no zero-point energy, so a negative one binds. 1 fΩ m² is 10⁻¹⁵ Ω m², and one quantum is 77.5 µS.", "structure_found_by": "It's a flat cut through the crystal. It keeps r²SCAN's bulk lattice along its plane, in the shortest repeat. PBEsol relaxed all its atoms, both as cut and from a shaken start with no symmetry. The shaken one ended no lower, to within 4 meV, so r²SCAN then relaxed the other. Longer repeats and other packings weren't searched, so it needn't be the lowest form, and a real film might reconstruct or break up. One F atom in each 2 of those repeats was then set on the upper face at 6 places in turn, and the whole film was shaken and relaxed in PBEsol. Those ended up to 0.17 eV apart, and r²SCAN relaxed the lowest, in any symmetry that it nearly had and that cost it no energy. It did the same for the next that was over 0.02 eV higher, and this is the lower of the two. Other coverages, other orders and starts beneath the face weren't tried. The cover has one atom in every 2 repeats of the bare film, or 7.8 per nm². It's perfectly ordered, so it changes the bands but scatters nothing. Its atoms lie 2.7 Å apart, in rows that are 4.7 Å apart and run at 60° to [10-1] and 30° to [1-21]. r²SCAN's relaxation has 0.1 eV of smearing, and k-points that span 40 Å or more. With those it also tried a start with parallel moments and one with mixed signs. No moment of 0.1 μB stayed that lowers the cell by 3 meV, so the final runs start with no spin. The bare film, with which it's compared, is magnetic.", "tests": "Our sums gave free electrons' exact conductance within 1% in one, two and three dimensions, but they can miscount at a node or a small gap, usually upwards, unless the mesh there is very fine. Several metals' bulk conductances are within about 1% of those that a second code, our DFT code, gave by another method, and CoSi's and CuAl2's within 3%. A finer mesh moved most tested bulks' by at most about 1%. In seven films, of Cu, Ru, Mo, NiAl, MoP, CoSi and NbAs, a cutoff of 600 eV, 5 Å more vacuum, denser k-points or a finer mesh for the bands moved r²SCAN's conductance by at most 1.1%, its excess energy by 0.4% and its work function by 0.03 eV (0.7%). ", "lab_check": "The conductance hasn't been checked against measurements. The work functions missed our check, on 24 clean faces of ten elements, in films of 1.5 nm or more, against Derry, Kern and Worth's recommended values (as arXiv:1902.07811 quotes them). On average r²SCAN's were 0.28 eV (5.9%) off, PBEsol's 0.20 eV (4.2%) and RPBE's 0.41 eV (8.7%), mostly too low, where our mark was 5%. Their changes between faces were 38 to 43% off, against a mark of 35%, though about 89% had the right sign.", "doubts": ["Some of these results are doubtful; see the notes after them."], "results": {"r²SCAN": {"ballistic_conductance_along": {"[10-1]": {"in_quanta_of_2e2_over_h_per_nm_of_width": 20.7, "per_area_of_the_cross_section_per_fOhm_m2": 1.44, "the_bulk's_per_fOhm_m2": 2.01, "over_the_bulk's": 0.72, "over_the_bare_film's": 0.783, "quanta_with_the_chemical_potential_shifted_by_eV": {"-0.2": 21.3, "-0.1": 21.1, "+0.1": 20.3, "+0.2": 20.0}, "conductivity_over_the_bulk's_if_all_states_had_one_lifetime": 0.498}, "[1-21]": {"in_quanta_of_2e2_over_h_per_nm_of_width": 21.4, "per_area_of_the_cross_section_per_fOhm_m2": 1.49, "the_bulk's_per_fOhm_m2": 1.99, "over_the_bulk's": 0.751, "over_the_bare_film's": 0.843, "quanta_with_the_chemical_potential_shifted_by_eV": {"-0.2": 21.9, "-0.1": 21.8, "+0.1": 20.7, "+0.2": 20.7}, "conductivity_over_the_bulk's_if_all_states_had_one_lifetime": 0.561}}, "density_of_states_at_the_chemical_potential_per_eV_and_atom_of_the_conductor": 1.04, "the_bulk's_density_of_states": 0.876, "mean_of_the_two_faces'_work_functions_eV": 6.56, "adsorption_energy_eV_per_atom": -2.49}, "PBEsol": {"lengths_scaled_by": 0.9951, "ballistic_conductance_along": {"[10-1]": {"in_quanta_of_2e2_over_h_per_nm_of_width": 21.3, "per_area_of_the_cross_section_per_fOhm_m2": 1.49, "the_bulk's_per_fOhm_m2": 2.04, "over_the_bulk's": 0.729, "over_the_bare_film's": 0.797, "quanta_with_the_chemical_potential_shifted_by_eV": {"-0.2": 21.4, "-0.1": 21.9, "+0.1": 20.3, "+0.2": 20.3}, "conductivity_over_the_bulk's_if_all_states_had_one_lifetime": 0.485}, "[1-21]": {"in_quanta_of_2e2_over_h_per_nm_of_width": 22.0, "per_area_of_the_cross_section_per_fOhm_m2": 1.54, "the_bulk's_per_fOhm_m2": 2.02, "over_the_bulk's": 0.762, "over_the_bare_film's": 0.856, "quanta_with_the_chemical_potential_shifted_by_eV": {"-0.2": 22.2, "-0.1": 22.7, "+0.1": 20.6, "+0.2": 20.8}, "conductivity_over_the_bulk's_if_all_states_had_one_lifetime": 0.546}}, "density_of_states_at_the_chemical_potential_per_eV_and_atom_of_the_conductor": 1.16, "the_bulk's_density_of_states": 0.895, "mean_of_the_two_faces'_work_functions_eV": 6.49, "adsorption_energy_eV_per_atom": -2.37}, "RPBE": {"lengths_scaled_by": 1.0091, "ballistic_conductance_along": {"[10-1]": {"in_quanta_of_2e2_over_h_per_nm_of_width": 20.9, "per_area_of_the_cross_section_per_fOhm_m2": 1.44, "the_bulk's_per_fOhm_m2": 1.99, "over_the_bulk's": 0.723, "over_the_bare_film's": 0.792, "quanta_with_the_chemical_potential_shifted_by_eV": {"-0.2": 21.2, "-0.1": 21.6, "+0.1": 20.0, "+0.2": 20.1}, "conductivity_over_the_bulk's_if_all_states_had_one_lifetime": 0.489}, "[1-21]": {"in_quanta_of_2e2_over_h_per_nm_of_width": 21.6, "per_area_of_the_cross_section_per_fOhm_m2": 1.49, "the_bulk's_per_fOhm_m2": 1.98, "over_the_bulk's": 0.753, "over_the_bare_film's": 0.849, "quanta_with_the_chemical_potential_shifted_by_eV": {"-0.2": 21.9, "-0.1": 22.3, "+0.1": 20.4, "+0.2": 20.7}, "conductivity_over_the_bulk's_if_all_states_had_one_lifetime": 0.55}}, "density_of_states_at_the_chemical_potential_per_eV_and_atom_of_the_conductor": 1.21, "the_bulk's_density_of_states": 0.967, "mean_of_the_two_faces'_work_functions_eV": 6.32, "adsorption_energy_eV_per_atom": -2.14}, "PBEsol+SOC": {"lengths_scaled_by": 0.9951, "ballistic_conductance_along": {"[10-1]": {"in_quanta_of_2e2_over_h_per_nm_of_width": 19.6, "per_area_of_the_cross_section_per_fOhm_m2": 1.37, "the_bulk's_per_fOhm_m2": 1.94, "over_the_bulk's": 0.707, "over_the_bare_film's": 0.775, "quanta_with_the_chemical_potential_shifted_by_eV": {"-0.2": 19.5, "-0.1": 19.9, "+0.1": 18.8, "+0.2": 18.1}, "conductivity_over_the_bulk's_if_all_states_had_one_lifetime": 0.436}, "[1-21]": {"in_quanta_of_2e2_over_h_per_nm_of_width": 21.0, "per_area_of_the_cross_section_per_fOhm_m2": 1.47, "the_bulk's_per_fOhm_m2": 1.92, "over_the_bulk's": 0.766, "over_the_bare_film's": 0.858, "quanta_with_the_chemical_potential_shifted_by_eV": {"-0.2": 21.1, "-0.1": 21.4, "+0.1": 19.8, "+0.2": 19.2}, "conductivity_over_the_bulk's_if_all_states_had_one_lifetime": 0.511}}, "density_of_states_at_the_chemical_potential_per_eV_and_atom_of_the_conductor": 1.18, "the_bulk's_density_of_states": 0.91}}, "agreement_on_the_conductance_per_area": {"[10-1]": {"range_across_methods_as_percent_of_their_mean": 8, "it_is": "below the bulk's in every method"}, "[1-21]": {"range_across_methods_as_percent_of_their_mean": 5, "it_is": "below the bulk's in every method"}}, "inside_the_film": {"about": "In r²SCAN. The shares of the conductance along [10-1] weigh each state by its projections on the atoms' spheres, which favour d orbitals.", "layers": 5, "spacings_of_the_top_layers_in_the_bulk_and_here_A": [[2.224, 2.162], [2.224, 2.232], [2.224, 2.217]], "the_cover": {"atoms_per_nm2": 7.8, "height_over_the_conductor's_highest_atom_A": 1.93, "bonds_within_1.25_times_its_shortest_A": {"Ir": [1.93]}, "percent_of_the_conductance": 1.6}, "percent_of_the_conductance_by_layer_from_the_top": [["Ir2", 20.5], ["Ir2", 17.3], ["Ir2", 16.4], ["Ir2", 20.8], ["Ir2", 23.4]]}, "structure_in_r²SCAN": {"repeat_A": [[4.086, 2.3591, 0.0], [-1.362, 2.3591, 0.0]], "currents'_directions": {"[10-1]": [1.0, 0.0, 0.0], "[1-21]": [0.0, -1.0, 0.0]}, "atoms_A": [["Ir", 1.36, 0.785, 7.529], ["Ir", 0.001, 0.0, 9.71], ["Ir", 2.72, 1.57, 11.911], ["Ir", 1.361, 0.786, 14.144], ["Ir", 0.004, 0.002, 16.349], ["Ir", 2.724, 3.145, 7.534], ["Ir", 1.359, 2.357, 9.706], ["Ir", 4.082, 3.929, 11.939], ["Ir", 2.728, 3.148, 14.169], ["Ir", 1.37, 2.364, 16.29], ["F", 0.05, 0.029, 18.277]]}, "notes_on_the_results": {"doubts": ["Of the bare film. The largest moment in r²SCAN was 0.16 μB in the relaxation, and 0.00 μB in a final run from those moments, with a narrower smearing and denser k-points, so the moments are unsure."]}, "run_times": ["r²SCAN relaxation of a bulk crystal, in VASP, 2 runs (1 atoms): 13 to 29 s each on 16 vCPUs (AMD EPYC).", "r²SCAN bands of a bulk crystal, in VASP (1 atoms): 200 s on 16 vCPUs (AMD EPYC).", "PBEsol relaxation of a bulk crystal, in VASP, 2 runs (1 atoms): 6 to 26 s each on 16 vCPUs (AMD EPYC).", "PBEsol bands of a bulk crystal, in VASP (1 atoms): 95 s on 16 vCPUs (AMD EPYC).", "RPBE relaxation of a bulk crystal, in VASP, 2 runs (1 atoms): 7 to 15 s each on 16 vCPUs (AMD EPYC).", "RPBE bands of a bulk crystal, in VASP (1 atoms): 379 s on 16 vCPUs (AMD EPYC).", "PBEsol bands with spin–orbit coupling of a bulk crystal, in VASP (1 atoms): 740 s on 16 vCPUs (AMD EPYC).", "PBEsol relaxation of a film, in VASP, 10 runs (5 to 11 atoms): 59 to 1,903 s each on 16 vCPUs (AMD EPYC, Intel Xeon).", "r²SCAN relaxation of a film, in VASP, 4 runs (5 to 11 atoms): 141 to 1,473 s each on 16 vCPUs (AMD EPYC).", "r²SCAN single point of a film, in VASP, 9 runs (5 to 11 atoms): 247 to 1,709 s each on 16 vCPUs (AMD EPYC).", "r²SCAN bands of a film, in VASP, 2 runs (5 to 11 atoms): 3,683 to 6,119 s each on 16 vCPUs (AMD EPYC, Intel Xeon).", "r²SCAN single point of a bulk crystal, in VASP (1 atoms): 42 s on 16 vCPUs (AMD EPYC).", "PBEsol bands of a film, in VASP, 2 runs (5 to 11 atoms): 1,502 to 2,572 s each on 16 vCPUs (AMD EPYC, Intel Xeon).", "PBEsol single point of a film, in VASP, 3 runs (5 atoms): 108 to 152 s each on 16 vCPUs (AMD EPYC, Intel Xeon).", "PBEsol single point of a bulk crystal, in VASP (1 atoms): 28 s on 16 vCPUs (Intel Xeon).", "RPBE bands of a film, in VASP, 2 runs (5 to 11 atoms): 1,096 to 4,437 s each on 16 vCPUs (AMD EPYC, Intel Xeon).", "RPBE single point of a film, in VASP, 3 runs (5 atoms): 102 to 247 s each on 16 vCPUs (AMD EPYC, Intel Xeon).", "RPBE single point of a bulk crystal, in VASP (1 atoms): 20 s on 16 vCPUs (Intel Xeon).", "PBEsol bands with spin–orbit coupling of a film, in VASP, 2 runs (5 to 11 atoms): 3,124 to 12,657 s each on 16 vCPUs (AMD EPYC, Intel Xeon).", "PBEsol relaxation of a film, in VASP, which ended unfinished, 2 runs (11 atoms): 1,859 to 1,894 s each on 16 vCPUs (AMD EPYC, Intel Xeon).", "r²SCAN relaxation of a molecule, in VASP, 2 runs (2 atoms): 22 to 31 s each on 16 vCPUs (AMD EPYC).", "r²SCAN single point of a molecule, in VASP (2 atoms): 42 s on 16 vCPUs (AMD EPYC).", "PBEsol relaxation of a molecule, in VASP, 2 runs (2 atoms): 6 to 47 s each on 16 vCPUs (AMD EPYC).", "PBEsol single point of a molecule, in VASP (2 atoms): 12 s on 16 vCPUs (AMD EPYC).", "RPBE relaxation of a molecule, in VASP, 2 runs (2 atoms): 8 to 17 s each on 16 vCPUs (AMD EPYC).", "RPBE single point of a molecule, in VASP (2 atoms): 12 s on 16 vCPUs (AMD EPYC)."]}